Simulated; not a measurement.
{"formula": "NaPb2InCl8", "space_group": "P2/m", "property": "spin–orbit splittings at the band edges", "method": {"name": "r²SCAN with spin–orbit coupling", "program": "dft", "known_error": "In our tests on 11 semiconductors with no atom heavier than tellurium, r²SCAN's split-off energies were typically 5% under the measured ones (in Carrier and Wei, arXiv:cond-mat/0403409), while its gaps are usually too narrow, and its spin splittings have had only one test against measurement (Sakano et al., arXiv:1205.3005)."}, "notes": ["The bands, and so the gap, were made self-consistent with spin–orbit coupling, with no atom moved.", "The crystal has an inversion, which with time reversal keeps every level twofold, so no band's spins are split.", "Coordinates of k are in the reciprocal axes of the conventional cell.", "The remaining notes are on the crystal's structure and ground state.", "Without spin–orbit coupling, the gap in r²SCAN+rVV10 of a halide of Tl or Pb is typically about 10% too narrow.", "With spin–orbit coupling a gap in r²SCAN+rVV10 is usually too narrow, so it needn't be nearer the real one than the gap without."], "values": {"r²SCAN_gap_without_the_coupling_eV": 3.04, "r²SCAN_gap_with_the_coupling_eV": 2.9, "valence_top_at": "zone-boundary point k = (0.5, 0, 0)", "conduction_bottom_at": "near k = (0.32, 0, 0.32)", "valence_spin_splitting_meV": 0, "valence_spin_splitting_coefficient_α_eV_Å": 0, "conduction_spin_splitting_meV": 0, "conduction_spin_splitting_coefficient_α_eV_Å": 0}, "structure": {"cell": {"a": 6.276, "b": 8.246, "c": 6.565, "beta": 90.41}, "sites": [["Na", "1a", 0, 0, 0], ["Pb", "2l", 0.5, 0.2505, 0.5], ["In", "1b", 0, 0.5, 0], ["Cl", "2m", 0.2545, 0, 0.6574], ["Cl", "2n", 0.2128, 0.5, 0.6747], ["Cl", "4o", 0.2338, 0.2736, 0.1371]], "relaxed_in": "r²SCAN+rVV10", "starting_structure": "a calculated one from the Alexandria database"}, "ground_state": {"method": "r²SCAN+rVV10", "program": "dft", "energy_above_hull_meV_per_atom": 55, "magnetic_order": "none"}, "notes_on_the_results": {"notes": ["Without the coupling, neither edge is a threefold level that lies clear of the other bands, so no split-off energy is given."]}, "run_times": {"this_property": ["r²SCAN single point, 2 runs (12 atoms): 13 s (36 k-points) and 32 s (108 k-points) on 4 vCPUs (Intel Xeon).", "r²SCAN single point with band energies (12 atoms, 36 k-points, bands at 75 k-points): 9 s on 16 vCPUs (AMD EPYC).", "r²SCAN single point with band energies (12 atoms, 36 k-points, bands at 30 k-points): 23 s on 4 vCPUs (Intel Xeon).", "r²SCAN+SOC single point with band energies (12 atoms, 36 k-points, with a search for the band edges over many further k-points): 11 s on 16 vCPUs (Intel Xeon).", "Together these used 9.9 vCPU-minutes."]}}